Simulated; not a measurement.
{"formula": "Ca3SiO4Cl2", "space_group": "P2_1/c", "property": "refractive index and optical absorption", "method": {"name": "r²SCAN by independent particles, moved to HSE06's gap, without excitons, local fields, phonons or spin–orbit coupling", "program": "dft", "known_error": "In our tests on 54 crystals with direct gaps over 1.2 eV, it missed the refractive index measured below the gap by 3% on average, while Abbe numbers were about a quarter too high, and absorption near the edge was often only half the measured."}, "notes": ["The onsets share the error of HSE06's gap. In our tests on 19 crystals other than halides to which it gave over 6 eV, HSE06 missed the measured gap, mostly an edge of absorption, by 0.65 eV on average, and was usually too narrow.", "The remaining notes are on the crystal's structure and ground state.", "The gap in r²SCAN is typically 20 to 30% too narrow, by our tests."], "structure": {"cell": {"a": 9.806, "b": 6.716, "c": 10.853, "beta": 105.72}, "sites": [["Ca", "4e", 0.0732, 0.2179, 0.388], ["Ca", "4e", 0.3038, 0.7412, 0.4548], ["Ca", "4e", 0.4198, 0.0422, 0.7282], ["Si", "4e", 0.3805, 0.2498, 0.4699], ["O", "4e", 0.2664, 0.0833, 0.8939], ["O", "4e", 0.2793, 0.0695, 0.4957], ["O", "4e", 0.4842, 0.1975, 0.3799], ["O", "4e", 0.4849, 0.1878, 0.1086], ["Cl", "4e", 0.0087, 0.203, 0.6243], ["Cl", "4e", 0.2173, 0.6767, 0.6826]], "relaxed_in": "r²SCAN", "starting_structure": "a measured one from the Crystallography Open Database"}, "values": {"refractive_index_at_long_wavelengths": 1.68, "electronic_permittivity": 2.83, "refractive_index_at_589_nm": 1.7, "refractive_index_at_589_nm_by_polarisation": {"along b": 1.69, "along a": 1.71, "perpendicular to the ab plane": 1.71}, "birefringence_at_long_wavelengths": 0.019, "birefringence_at_589_nm": 0.02, "abbe_number": 54, "onset_of_direct_absorption_at_1_per_μm_eV": 6.75, "onset_above_band_gap_eV": 0.66, "onset_of_direct_absorption_at_10_per_μm_eV": 7.62, "direct_absorption_at_589_nm_per_μm": 0, "efficiency_of_an_ideal_solar_cell_0.5_μm_thick_by_direct_absorption_percent": 0.0}, "ground_state": {"method": "r²SCAN", "program": "dft", "energy_above_hull_meV_per_atom": 0, "magnetic_order": "none"}, "notes_on_the_results": {"notes": ["Every transition is moved up by 0.97 eV, which makes the least direct gap 6.08 eV, as in HSE06. That is also its band gap.", "The transition across r²SCAN's least direct gap, at Γ, is weak: its Kane energy 2|p|²/m is 0.03 eV, as a mean over polarisations. The first transition at that point whose mean Kane energy is 1 eV or more lies 0.67 eV higher.", "Direct absorption that is under 1 per μm, but can still matter in a thick piece, begins at the least direct gap of 6.08 eV.", "Some polarisation reaches 1 per μm at 6.63 eV, and at 6.87 eV all of them do, a spread of 0.24 eV. The first polarisation lies at 26° from a and the last nearly perpendicular to the ab plane, 70° apart.", "Up to 13 eV, the mean ε₂, smoothed by 0.1 eV, has a peak of 4.9 at 9.9 eV."]}, "run_times": {"this_property": ["HSE06 single point with band energies (40 atoms, 12 k-points, bands at 6 k-points): 48 s on 32 vCPUs (AMD EPYC).", "r²SCAN single point with independent-particle optics (40 atoms, 32 k-points, 16-point k-mesh for the optics, 342 bands, k·p interpolation between the k-points): 77 s on 16 vCPUs (AMD EPYC).", "r²SCAN single point with independent-particle optics (40 atoms, 32 k-points, 1 k-point for the optics, 143 empty bands): 29 s on 16 vCPUs (AMD EPYC).", "Together these used 54 vCPU-minutes."]}}